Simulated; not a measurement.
{"formula": "C2H6KO6P", "space_group": "P2_1/c", "property": "Bader charges", "method": {"name": "r²SCAN+rVV10, with Bader's analysis of the density", "program": "our DFT code", "known_error": "In our tests on over 100 crystals, our DFT code's and VASP's mean charges of an element differed by 0.01 e in the median, and by about 0.3 e at most, in perchlorates, where our DFT code's match a calculation with all the electrons."}, "notes": ["Sites are numbered by element in the order of the structure's list, and are given only where an element's atoms differ by 0.05 e or more.", "A Bader charge is not an oxidation state: in a salt it's usually smaller, and in an alloy it also counts how the atoms share the space.", "Our own script averages the atoms' charges, and gives any maximum of the density on a bond between two like atoms of a non-metal or metalloid to those atoms.", "The remaining notes are on the crystal's structure and ground state.", "The gap in r²SCAN+rVV10 is typically 20 to 30% too narrow, by our tests."], "caution": "The crystal's structure or ground state is in some doubt; see the notes after the results.", "values": {"mean_charges_e": {"K": 0.89, "H": 0.47, "C": 0.52, "P": 3.66, "O": -1.4}, "charges_of_unlike_sites_e": {"H1": 0.68, "H2": 0.09, "H3": 0.64, "H4": 0.64, "H5": 0.08, "H6": 0.66, "C1": -0.64, "C2": 1.68, "O1": -1.49, "O2": -1.27, "O3": -1.28, "O4": -1.55, "O5": -1.54, "O6": -1.25}, "mean_basin_volumes_Å3": {"K": 19.0, "H": 3.1, "C": 7.8, "P": 3.5, "O": 17.6}}, "structure": {"cell": {"a": 6.935, "b": 5.958, "c": 15.98, "beta": 98.28}, "sites": [["K", "4e", 0.1695, 0.1168, 0.3289], ["H", "4e", 0.0171, 0.2061, 0.1212], ["H", "4e", 0.1516, 0.732, 0.0521], ["H", "4e", 0.2005, 0.0359, 0.9436], ["H", "4e", 0.304, 0.6471, 0.3937], ["H", "4e", 0.4108, 0.7261, 0.0546], ["H", "4e", 0.4964, 0.7266, 0.7788], ["C", "4e", 0.2892, 0.6716, 0.0864], ["C", "4e", 0.3128, 0.7507, 0.1761], ["P", "4e", 0.288, 0.1352, 0.5836], ["O", "4e", 0.1339, 0.1981, 0.6443], ["O", "4e", 0.1751, 0.6971, 0.7119], ["O", "4e", 0.1784, 0.575, 0.3976], ["O", "4e", 0.2255, 0.213, 0.4948], ["O", "4e", 0.4874, 0.2104, 0.6264], ["O", "4e", 0.4938, 0.7489, 0.2147]], "relaxed_in": "r²SCAN+rVV10", "starting_structure": "a measured one from the Crystallography Open Database"}, "ground_state": {"method": "r²SCAN+rVV10", "program": "our DFT code", "energy_above_hull_meV_per_atom": 98, "magnetic_order": "none"}, "notes_on_the_results": {"notes": ["The remaining notes are on the crystal's structure and ground state.", "Its volume ends 5% smaller than in the measured structure from which it began."]}, "run_times": {"this_property": ["Our DFT code, r²SCAN+rVV10 single point with Bader charges (64 atoms, 60 k-points): 39 s on 16 vCPUs (AMD EPYC)."]}}